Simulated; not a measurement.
{"formula": "NiCo5S8", "space_group": "F-43m", "property": "phonon spectrum", "method": {"name": "harmonic phonons by finite displacements in r²SCAN", "program": "The DFT code for the forces and phonopy 4.13 for the interpolation, with our own scripts for the force constants and sums", "known_error": "In our tests on crystals that r²SCAN makes magnetic metals, the highest optical frequency at Γ, without any longitudinal shift, was typically 4% from the measured one and at worst 19% (12 crystals), but it gave a stable ferromagnet (hcp Co) a large imaginary mode in two programs."}, "notes": ["The force constants are from frozen waves at 3 distinct wavevectors, on a superlattice that is at least 13 Å across.", "The electrons are smeared by 0.15 eV, which weakens any anomaly that comes from the Fermi surface.", "The sums over the modes are given whether or not the crystal survives to each temperature, and leave out anharmonicity, thermal expansion, the electrons' part and the spins' part.", "The forces are those of its calculated ferrimagnetic order at 0 K.", "The k-points can move a metal's low modes far: in our tests a denser mesh raised one by half in one metal, and made a large imaginary one real in another.", "An instability that the Fermi surface causes between the calculated wavevectors could be missed, as could a weak one to a uniform strain.", "The Debye temperature is that of a Debye spectrum with the same mean frequency, and can lie far from the usual one, which rests on the sound waves.", "The dispersion's lines are in the reciprocal axes of the conventional cell, and run from Γ up to the wave that doubles the primitive cell. A point with * is interpolated, which is least sure for the lowest branches, and can make a real mode imaginary.", "The remaining notes are on the crystal's structure and ground state.", "Without a U, r²SCAN can turn an insulating sulfide or selenide with moments into a metal, as r²SCAN did GaV₄S₈ in our tests, though most such metals had no gap in HSE06 either.", "r²SCAN can give a metal moments that are too large, or that the real one lacks, and can choose the wrong order."], "structure": {"cell": {"a": 9.374}, "sites": [["Ni", "4a", 0, 0, 0], ["Co", "4c", 0.25, 0.25, 0.25], ["Co", "16e", 0.6256, 0.6256, 0.6256], ["S", "16e", 0.3858, 0.3858, 0.3858], ["S", "16e", 0.865, 0.865, 0.865]], "relaxed_in": "r²SCAN", "starting_structure": "a calculated one from the Materials Project"}, "values": {"has_imaginary_modes": false, "highest_frequency_cm-1": 404, "optical_frequencies_at_gamma_cm-1": [158, 158, 158, 162, 162, 162, 170, 170, 170, 233, 233, 257, 257, 257, 265, 265, 269, 269, 269, 296, 319, 319, 328, 328, 328, 328, 328, 328, 346, 346, 346, 361, 361, 361, 375, 377, 377, 377, 387], "frequencies_at_zone_boundary_cm-1": {"L": [80, 80, 120, 120, 154, 154, 158, 162, 177, 181, 198, 198, 200, 218, 218, 245, 245, 266, 266, 273, 283, 283, 287, 304, 304, 306, 316, 328, 328, 331, 331, 332, 349, 349, 359, 359, 360, 371, 377, 377, 382, 403], "X": [102, 102, 116, 116, 163, 163, 163, 165, 182, 188, 188, 190, 194, 207, 222, 222, 242, 246, 275, 283, 294, 294, 294, 299, 299, 301, 310, 324, 326, 335, 335, 344, 348, 348, 355, 355, 356, 359, 376, 376, 378, 404]}, "dispersion_cm-1": {"(ζ, 0, 0)": {"ζ = 0": [0, 0, 0, 158, 158, 158, 162, 162, 162, 170, 170, 170, 233, 233, 257, 257, 257, 265, 265, 269, 269, 269, 296, 319, 319, 328, 328, 328, 328, 328, 328, 346, 346, 346, 361, 361, 361, 375, 377, 377, 377, 387], "ζ = 1/2*": [61, 61, 97, 146, 146, 155, 158, 158, 172, 178, 178, 179, 218, 236, 241, 241, 243, 268, 271, 276, 276, 277, 277, 314, 315, 318, 318, 326, 327, 331, 331, 346, 346, 346, 357, 359, 359, 360, 377, 377, 384, 397], "ζ = 1": [102, 102, 116, 116, 163, 163, 163, 165, 182, 188, 188, 190, 194, 207, 222, 222, 242, 246, 275, 283, 294, 294, 294, 299, 299, 301, 310, 324, 326, 335, 335, 344, 348, 348, 355, 355, 356, 359, 376, 376, 378, 404]}, "(ζ, ζ, 0)": {"ζ = 0": [0, 0, 0, 158, 158, 158, 162, 162, 162, 170, 170, 170, 233, 233, 257, 257, 257, 265, 265, 269, 269, 269, 296, 319, 319, 328, 328, 328, 328, 328, 328, 346, 346, 346, 361, 361, 361, 375, 377, 377, 377, 387], "ζ = 1/2*": [74, 89, 124, 128, 152, 154, 156, 165, 169, 171, 177, 206, 211, 225, 231, 232, 240, 266, 268, 275, 278, 278, 288, 302, 312, 312, 321, 324, 327, 332, 332, 338, 346, 349, 354, 357, 363, 365, 377, 377, 383, 402], "ζ = 1": [102, 102, 116, 116, 163, 163, 163, 165, 182, 188, 188, 190, 194, 207, 222, 222, 242, 246, 275, 283, 294, 294, 294, 299, 299, 301, 310, 324, 326, 335, 335, 344, 348, 348, 355, 355, 356, 359, 376, 376, 378, 404]}, "(ζ, ζ, ζ)": {"ζ = 0": [0, 0, 0, 158, 158, 158, 162, 162, 162, 170, 170, 170, 233, 233, 257, 257, 257, 265, 265, 269, 269, 269, 296, 319, 319, 328, 328, 328, 328, 328, 328, 346, 346, 346, 361, 361, 361, 375, 377, 377, 377, 387], "ζ = 1/4*": [46, 46, 93, 145, 145, 157, 157, 164, 166, 175, 181, 181, 231, 231, 237, 247, 247, 266, 266, 275, 275, 275, 284, 313, 313, 319, 325, 327, 327, 330, 330, 339, 347, 347, 358, 360, 360, 367, 377, 377, 386, 395], "ζ = 1/2": [80, 80, 120, 120, 154, 154, 158, 162, 177, 181, 198, 198, 200, 218, 218, 245, 245, 266, 266, 273, 283, 283, 287, 304, 304, 306, 316, 328, 328, 331, 331, 332, 349, 349, 359, 359, 360, 371, 377, 377, 382, 403]}}, "density_of_states": {"bin_width_cm-1": 25, "percent_of_modes": [0, 0, 1, 2, 3, 4, 11, 6, 5, 7, 6, 9, 11, 15, 10, 8, 2]}, "mean_frequency_cm-1": 265, "mean_frequency_by_element_cm-1": {"Ni": 190, "Co": 231, "S": 295}, "debye_temperature_of_the_mean_frequency_K": 508, "widest_gap_cm-1": 0, "zero_point_energy_meV_per_atom": 49.3, "vibrational_free_energy_meV_per_atom": {"50 K": 49, "100 K": 48, "200 K": 38, "298 K": 19, "600 K": -79, "1000 K": -267}, "vibrational_entropy_J_per_K_mol_atoms": {"50 K": 0.9, "100 K": 4.7, "200 K": 14.4, "298 K": 22.5, "600 K": 38.6, "1000 K": 51.0}, "isochoric_heat_capacity_J_per_K_mol_atoms": {"50 K": 2.5, "100 K": 9.3, "200 K": 18.4, "298 K": 21.6, "600 K": 24.0, "1000 K": 24.6}, "isochoric_specific_heat_at_298_K_J_per_g_K": 0.495, "mean_on_site_force_constant_N_per_m": {"Ni": 142, "Co": 210, "S": 177}, "rms_displacement_along_one_axis_at_298_K_Å": {"Ni": 0.076, "Co": 0.069, "S": 0.073}, "rms_displacement_along_one_axis_at_0_K_Å": {"Ni": 0.042, "Co": 0.039, "S": 0.045}}, "ground_state": {"method": "r²SCAN", "program": "dft", "energy_above_hull_meV_per_atom": 7, "magnetic_order": "ferrimagnetic"}, "notes_on_the_results": {"notes": ["The zone's boundary is listed only where a wave doubles the cell. The softest mode there has 48% of its kinetic energy on Co and 46% on S, and moves the atoms mostly across the wavevector. S moves furthest.", "The spectrum has no gap wider than 6 cm⁻¹."]}, "run_times": {"this_property": ["r²SCAN single point (14 atoms, 6×6×6 k-mesh, spin-polarised): 90 s on 4 vCPUs (Intel Xeon).", "r²SCAN single point, 24 runs (spin-polarised): from 93 s (14 atoms, 6×6×6 k-mesh) to 7.6 min (28 atoms, 108 k-points) on 16 vCPUs, summing to 91 min.", "phonopy, phonon spectrum and thermal properties from given force constants (14 atoms): 2 s on 4 vCPUs (AMD EPYC).", "phonopy, phonon density of states from given force constants (14 atoms): 2 s on 4 vCPUs (AMD EPYC).", "phonopy, phonon dispersion from given force constants (14 atoms): 1 s on 4 vCPUs (AMD EPYC).", "Together these used 24 vCPU-hours."]}}